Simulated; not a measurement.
{"formula": "Ba2Nb5O9", "space_group": "P4/mmm", "property": "core-level binding energy in X-ray photoemission", "of": {"line": "Ba 3d5/2"}, "method": {"name": "HSE06 without the valence electrons' spin–orbit coupling, with a core electron lifted to the Fermi level on one atom in a supercell of 64 atoms, and the valence electrons relaxed (ΔSCF)", "program": "dft", "known_error": "In our tests without moments, this calculation in HSE06 put 15 measured lines of elements past Ti too low by 0.4 to 2.8 eV, and in our runs it put the 3d lines of Ba and Cs about 5 eV below estimates that add r²SCAN's shift to the metal's measured line, so only differences between one element's crystals should be set against measurements."}, "notes": ["The energies are the calculation's own, with no measured line to set their scale. In the supercell, the DFT code's search for a lower state of the electrons was off. Satellites, vibrations and surfaces are left out."], "structure": {"cell": {"a": 4.179, "c": 12.246}, "sites": [["Ba", "2g", 0, 0, 0.1681], ["Nb", "1c", 0.5, 0.5, 0], ["Nb", "2e", 0, 0.5, 0.5], ["Nb", "2h", 0.5, 0.5, 0.337], ["O", "1b", 0, 0, 0.5], ["O", "2f", 0, 0.5, 0], ["O", "2h", 0.5, 0.5, 0.1606], ["O", "4i", 0, 0.5, 0.3273]], "relaxed_in": "r²SCAN", "starting_structure": "a measured one from the Crystallography Open Database"}, "values": {"binding_energy_from_the_fermi_level_eV": 776.54, "counted_from": "the Fermi level"}, "ground_state": {"method": "r²SCAN", "program": "dft", "energy_above_hull_meV_per_atom": 0, "magnetic_order": "none"}, "run_times": {"this_property": ["HSE06 single point (16 atoms, 144 k-points): 2.6 min on 16 vCPUs (Intel Xeon).", "HSE06 ΔSCF core-level binding energy from a ground state and a spin-polarised core-hole run (64 atoms, 36 k-points): 66 min on 32 vCPUs (Intel Xeon).", "r²SCAN single point (16 atoms, 144 k-points): 7 s on 4 vCPUs (AMD EPYC).", "r²SCAN ΔSCF core-level binding energy from a ground state and a spin-polarised core-hole run, with its SCF unconverged (64 atoms, 36 k-points): 16 min on 16 vCPUs (Intel Xeon).", "Together these used 40 vCPU-hours."]}}